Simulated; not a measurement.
{"material": "amorphous SiO₂/largely crystalline HfO₂ with an oxide layer of 50% Ba and 50% Tl", "family": "dipole layers between amorphous silica and largely crystalline hafnia", "design": {"dopant": "Tl", "codopant": "Ba", "share": 50}, "added_cations_1e14_per_cm2": {"Ba": 3.63, "Tl": 3.63}, "method": "Learned potentials made this structure. NEP89 quenched the two films, and PET-MAD relaxed them, and then, with every mass set to 25 u, melted the middle of the stack at 5000 K, held it at 3200 K for 4.5 ps, cooled it to 1400 K in 9 ps and then to 100 K, and relaxed it. r²SCAN at 500 eV (PAW, Γ point, dipole correction) then relaxed it for up to 12 steps, towards 0.12 eV/Å. Atoms tagged 0 stayed where the potentials put them, and those tagged 2 moved as one body. The undoped stacks' and crystalline oxides' values were calculated beforehand in the DFT code, with the same PAW files. A threshold shift is the vacuum step of a blank, which is the same stack with a layer of HfO₂, less this stack's.", "check_against_measurements": "This method missed its check: for six elements, differences between mean shifts were 0.32 V off, where 0.25 was allowed and predicting no change gives 0.44. That supports a large change's direction, and not its size. The other quantities are unchecked. No measured shift was compared for Ba. No measured shift was compared for Tl.", "limits": "There is no silicon channel, gate metal or fixed charge, and the layer was put at the interface by hand. The potentials have no explicit long-range electrostatics. PET-MAD's energies favour large dipoles more than r²SCAN's do, so it probably exaggerates differences between layers. The slab's free faces can set its gap. The melt's height is fixed by an assumed volume for each oxide, which the added thickness mostly repeats.", "note": "This is one small glass. Its step scatters from glass to glass by 0.6 to 1.2 V, depending on the layer, so only the mean of many is a prediction. A state's shares are as the DFT code divides it among the atoms, and another division would give other shares.", "zero_of_the_shifts": "The blank only adds HfO₂ to HfO₂, which should shift nothing, yet its vacuum step lies 0.26 ± 0.05 V from that of the stack with no layer, for an unknown cause. So the zero of these shifts is unsure by about that much, and those from the blank were mostly more negative than the measured ones.", "threshold_shift_of_all_cells_V": {"mean": -1.198, "standard_error": 0.087, "cells": 123, "mean_from_the_stack_with_no_layer": -0.944}, "r2SCAN": {"vacuum_step_hafnia_less_silica_eV": -0.177, "slab_gap_eV": 3.721, "highest_filled_state_shares": {"O": 0.6, "Si": 0.0, "Hf": 0.04, "Tl": 0.35, "Ba": 0.0}, "lowest_empty_state_shares": {"O": 0.6, "Si": 0.21, "Hf": 0.01, "Tl": 0.14, "Ba": 0.03}, "threshold_shift_V": -2.209, "largest_force_left_eV_per_angstrom": 0.113, "dopants": {"Ba": {"effective_coordination_number": 5.58, "oxygen_bond_angstrom": 2.688, "share_of_its_oxygens_on_Si": 0.61, "share_of_its_oxygens_on_Hf": 0.57}, "Tl": {"effective_coordination_number": 3.73, "oxygen_bond_angstrom": 2.61, "share_of_its_oxygens_on_Si": 0.53, "share_of_its_oxygens_on_Hf": 0.6}}, "Si_O_Si_bridges": 43, "oxygens_on_one_Si": 10, "O_O_bonds": 0}, "structure_from_the_learned_potentials": {"cell_angstrom": [10.5, 10.5, 29.0], "elements": "O Si Si Si O O O Si O O O Si Si O Si O Si Si Si O Si O O Si O O O Si Si O O O O O Si O O Si O O Si O O O O Si O O Si O O O O Si O Si O O O Si Si O O Si O O O O O O O O Hf O O Hf O O O O Hf O O Hf Hf O Hf O O O Hf O Hf O O O O O Hf O Hf O O O Hf O O Hf O O Hf Hf O O Hf O O O O Hf Hf O O O O Hf O Hf O O Hf O O O Hf O O O Hf O Hf O O Hf O Tl Ba Tl O Ba O Ba Ba O Tl O Tl O", "tags": "11100011111001000110111001011001110001011000001100101011000001110010000121212211121221122211111221212111221211112122221122111122221211222222112111111111111111", "positions_angstrom": [[1.955, 9.883, 13.076], [5.483, 5.13, 10.74], [6.412, 7.334, 9.012], [1.159, 3.825, 5.82], [6.919, 7.622, 5.836], [6.469, 1.469, 6.057], [10.082, 4.012, 9.701], [9.491, 2.612, 10.471], [8.34, 8.155, 15.282], [7.892, 10.321, 10.872], [5.508, 8.469, 9.755], [8.874, 3.632, 6.145], [10.361, 4.846, 8.32], [1.652, 5.234, 12.915], [3.841, 4.795, 5.624], [1.033, 4.197, 7.406], [7.846, 0.888, 6.734], [7.291, 0.874, 9.817], [4.669, 9.865, 9.779], [4.77, 3.497, 5.225], [7.033, 7.176, 15.394], [10.088, 1.253, 9.818], [9.878, 6.191, 14.021], [8.081, 8.376, 6.719], [1.217, 0.791, 8.056], [4.251, 8.448, 13.23], [1.856, 8.238, 7.237], [0.926, 6.487, 13.597], [0.464, 10.493, 9.291], [8.982, 2.022, 6.439], [10.392, 9.069, 8.689], [6.132, 4.13, 11.764], [6.658, 5.995, 9.925], [5.896, 8.027, 16.218], [2.26, 1.358, 6.954], [3.602, 4.779, 7.223], [3.718, 9.927, 8.447], [8.286, 8.942, 11.676], [2.317, 4.683, 5.031], [7.842, 2.354, 10.259], [3.599, 9.923, 12.745], [7.567, 8.204, 8.279], [1.594, 2.268, 5.805], [10.159, 4.002, 5.194], [4.715, 6.122, 5.302], [6.066, 3.047, 6.108], [4.952, 6.461, 11.672], [5.664, 0.678, 9.862], [0.318, 7.854, 7.713], [0.245, 6.421, 8.486], [1.061, 9.875, 10.688], [8.157, 9.908, 6.178], [9.634, 9.526, 12.58], [4.162, 3.597, 8.165], [9.713, 2.919, 12.0], [5.562, 7.575, 12.769], [7.372, 3.883, 5.583], [3.384, 2.216, 7.766], [7.768, 0.681, 8.32], [3.17, 9.232, 7.071], [5.41, 7.195, 6.312], [4.399, 4.321, 9.69], [6.801, 8.624, 12.408], [0.722, 9.25, 12.167], [5.585, 6.609, 7.827], [2.811, 0.039, 6.177], [3.779, 9.905, 11.111], [9.612, 7.793, 6.592], [8.996, 4.578, 7.468], [4.389, 8.449, 6.38], [5.712, 3.369, 7.68], [1.408, 7.101, 15.024], [4.204, 0.053, 23.54], [1.694, 5.266, 20.34], [5.676, 0.054, 22.155], [3.12, 0.244, 19.739], [2.911, 8.811, 23.912], [8.196, 7.052, 21.961], [4.224, 1.991, 19.554], [6.87, 8.824, 20.246], [0.639, 1.912, 18.253], [8.199, 3.553, 21.962], [9.686, 7.112, 18.153], [4.204, 3.554, 23.543], [6.788, 5.306, 22.447], [4.535, 10.08, 18.518], [0.414, 5.25, 18.642], [5.671, 7.055, 22.153], [0.105, 1.803, 23.963], [0.104, 8.805, 23.966], [8.655, 3.823, 16.29], [7.806, 5.801, 15.88], [8.141, 3.694, 19.847], [7.38, 1.79, 20.254], [9.991, 3.226, 19.177], [2.95, 0.054, 21.954], [5.352, 8.802, 23.968], [1.994, 8.855, 20.2], [9.456, 3.553, 23.543], [7.301, 10.187, 17.983], [1.537, 5.308, 22.441], [1.72, 1.797, 20.272], [9.862, 0.327, 18.695], [6.25, 6.734, 13.987], [1.541, 1.806, 22.44], [0.42, 7.057, 22.15], [1.632, 6.974, 18.369], [6.791, 1.804, 22.448], [7.555, 3.611, 17.901], [9.463, 8.757, 20.061], [5.966, 8.624, 18.245], [8.29, 7.005, 19.816], [5.676, 3.555, 22.156], [7.011, 5.285, 20.386], [1.54, 8.806, 22.438], [0.425, 0.055, 22.149], [0.102, 5.305, 23.966], [5.349, 5.305, 23.969], [7.013, 6.941, 18.349], [3.071, 3.557, 19.868], [9.454, 7.054, 23.543], [8.202, 0.048, 21.962], [4.178, 5.181, 19.713], [0.234, 8.876, 16.629], [10.125, 2.321, 16.582], [8.193, 10.448, 19.781], [2.948, 3.556, 21.959], [9.458, 0.052, 23.542], [8.162, 5.306, 23.916], [8.165, 1.806, 23.918], [0.427, 8.859, 18.658], [2.908, 5.31, 23.912], [7.834, 2.676, 14.96], [4.248, 7.559, 18.435], [6.789, 8.804, 22.446], [2.944, 7.063, 21.957], [0.423, 3.556, 22.15], [2.912, 1.807, 23.911], [4.201, 7.056, 23.541], [5.352, 1.804, 23.969], [3.05, 6.867, 19.807], [1.86, 0.124, 18.148], [8.162, 8.803, 23.919], [9.945, 7.044, 16.006], [8.734, 7.656, 10.916], [2.268, 6.102, 10.725], [3.043, 8.676, 16.176], [5.514, 1.672, 17.434], [9.473, 5.395, 20.015], [8.861, 0.153, 15.894], [1.888, 3.635, 18.216], [8.527, 5.396, 12.044], [6.398, 1.988, 13.001], [10.3, 5.085, 16.679], [1.109, 2.906, 13.62], [4.302, 0.606, 13.5], [5.381, 5.245, 17.522], [0.959, 7.642, 12.358]]}, "structure_after_r2SCAN": {"cell_angstrom": [10.5, 10.5, 29.0], "elements": "O Si Si Si O O O Si O O O Si Si O Si O Si Si Si O Si O O Si O O O Si Si O O O O O Si O O Si O O Si O O O O Si O O Si O O O O Si O Si O O O Si Si O O Si O O O O O O O O Hf O O Hf O O O O Hf O O Hf Hf O Hf O O O Hf O Hf O O O O O Hf O Hf O O O Hf O O Hf O O Hf Hf O O Hf O O O O Hf Hf O O O O Hf O Hf O O Hf O O O Hf O O O Hf O Hf O O Hf O Tl Ba Tl O Ba O Ba Ba O Tl O Tl O", "tags": "11100011111001000110111001011001110001011000001100101011000001110010000121212211121221122211111221212111221211112122221122111122221211222222112111111111111111", "positions_angstrom": [[1.877, 9.735, 13.043], [5.435, 5.101, 10.696], [6.432, 7.318, 9.027], [1.159, 3.825, 5.82], [6.919, 7.622, 5.836], [6.469, 1.469, 6.057], [10.083, 4.009, 9.686], [9.483, 2.613, 10.452], [8.452, 7.798, 14.98], [7.854, 10.368, 10.878], [5.515, 8.471, 9.741], [8.874, 3.632, 6.145], [10.361, 4.846, 8.32], [1.91, 5.252, 12.48], [3.841, 4.795, 5.624], [1.033, 4.197, 7.406], [7.846, 0.888, 6.734], [7.268, 0.912, 9.808], [4.666, 9.858, 9.778], [4.77, 3.497, 5.225], [7.104, 6.888, 15.15], [10.044, 1.264, 9.757], [10.074, 5.818, 13.752], [8.081, 8.376, 6.719], [1.217, 0.791, 8.056], [4.181, 8.331, 13.174], [1.856, 8.238, 7.237], [1.05, 6.334, 13.278], [0.437, 10.509, 9.275], [8.982, 2.022, 6.439], [10.392, 9.069, 8.689], [6.052, 4.094, 11.721], [6.629, 5.923, 9.872], [5.988, 7.794, 15.929], [2.26, 1.358, 6.954], [3.602, 4.779, 7.223], [3.718, 9.927, 8.447], [8.164, 8.948, 11.639], [2.317, 4.683, 5.031], [7.828, 2.391, 10.228], [3.518, 9.812, 12.735], [7.567, 8.204, 8.279], [1.594, 2.268, 5.805], [10.159, 4.002, 5.194], [4.715, 6.122, 5.302], [6.066, 3.047, 6.108], [4.902, 6.464, 11.549], [5.639, 0.69, 9.848], [0.318, 7.854, 7.713], [0.245, 6.421, 8.486], [1.016, 9.923, 10.682], [8.157, 9.908, 6.178], [9.557, 9.446, 12.525], [4.162, 3.597, 8.165], [9.738, 2.892, 11.975], [5.526, 7.532, 12.677], [7.372, 3.883, 5.583], [3.384, 2.216, 7.766], [7.768, 0.681, 8.32], [3.17, 9.232, 7.071], [5.41, 7.195, 6.312], [4.332, 4.296, 9.675], [6.681, 8.712, 12.406], [0.643, 9.185, 12.096], [5.585, 6.609, 7.827], [2.811, 0.039, 6.177], [3.761, 9.877, 11.106], [9.612, 7.793, 6.592], [8.996, 4.578, 7.468], [4.389, 8.449, 6.38], [5.712, 3.369, 7.68], [1.505, 6.924, 14.718], [4.197, -0.268, 23.22], [1.692, 4.944, 20.021], [5.669, -0.267, 21.836], [3.118, -0.06, 19.44], [2.904, 8.489, 23.593], [8.189, 6.731, 21.641], [4.227, 1.673, 19.269], [6.872, 8.507, 19.923], [0.653, 1.594, 17.925], [8.192, 3.232, 21.642], [9.715, 6.81, 17.846], [4.197, 3.232, 23.223], [6.781, 4.985, 22.127], [4.529, 9.764, 18.233], [0.43, 4.914, 18.337], [5.664, 6.733, 21.833], [0.098, 1.482, 23.644], [0.097, 8.484, 23.646], [8.672, 3.507, 16.028], [7.799, 5.45, 15.538], [8.138, 3.379, 19.538], [7.379, 1.472, 19.937], [9.97, 2.924, 18.797], [2.944, -0.267, 21.635], [5.345, 8.481, 23.648], [1.983, 8.538, 19.873], [9.449, 3.232, 23.224], [7.305, 9.906, 17.682], [1.53, 4.987, 22.121], [1.704, 1.486, 19.95], [9.878, 0.015, 18.405], [6.31, 6.56, 13.713], [1.534, 1.484, 22.12], [0.413, 6.736, 21.83], [1.657, 6.639, 18.029], [6.784, 1.482, 22.128], [7.522, 3.301, 17.596], [9.457, 8.44, 19.762], [5.987, 8.326, 17.97], [8.291, 6.677, 19.498], [5.669, 3.233, 21.836], [7.013, 4.97, 20.058], [1.533, 8.485, 22.119], [0.418, -0.266, 21.83], [0.096, 4.984, 23.646], [5.342, 4.984, 23.649], [7.03, 6.628, 18.014], [3.072, 3.24, 19.556], [9.447, 6.733, 23.223], [8.195, -0.274, 21.643], [4.169, 4.856, 19.359], [0.27, 8.601, 16.35], [10.146, 1.985, 16.251], [8.201, 10.142, 19.474], [2.942, 3.235, 21.639], [9.452, -0.27, 23.222], [8.155, 4.985, 23.597], [8.158, 1.485, 23.598], [0.418, 8.554, 18.383], [2.902, 4.989, 23.592], [7.822, 2.366, 14.727], [4.272, 7.26, 18.154], [6.782, 8.483, 22.126], [2.937, 6.742, 21.637], [0.416, 3.235, 21.831], [2.905, 1.486, 23.592], [4.194, 6.735, 23.221], [5.346, 1.482, 23.649], [3.05, 6.544, 19.481], [1.884, -0.169, 17.83], [8.155, 8.482, 23.599], [10.073, 6.752, 15.724], [8.474, 7.653, 10.827], [2.454, 6.459, 10.414], [3.057, 8.52, 15.992], [5.535, 1.364, 17.166], [9.477, 5.072, 19.697], [8.845, -0.147, 15.565], [1.894, 3.308, 17.895], [8.429, 5.315, 11.976], [6.156, 1.933, 12.973], [10.333, 4.777, 16.367], [1.241, 3.005, 13.472], [4.171, 0.466, 13.573], [5.358, 4.95, 17.162], [0.85, 7.572, 12.128]]}, "run_times": ["melt and quench of 2 cells with the learned potential PET-MAD, 64 runs (158 atoms): 1,939 to 5,186 s each on 4 vCPUs (AMD EPYC, Intel Xeon).", "r²SCAN relaxation, 123 runs (158 atoms): 122 to 1,612 s each on 16 vCPUs (AMD EPYC, Intel Xeon).", "HSE06 single point, 4 runs (158 atoms): 371 to 1,193 s each on 16 vCPUs (AMD EPYC, Intel Xeon)."]}